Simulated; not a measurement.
{"formula": "BiFeVO5", "space_group": "P-1", "property": "effective masses", "method": {"name": "r²SCAN+U without spin–orbit coupling or phonons, as the bare bands' conductivity masses, averaged over each edge's carriers at 300 K", "program": "The DFT code and BoltzTraP2 26.3.1"}, "notes": ["A carrier's mass is the harmonic mean over directions.", "The distance to the next band is the least at one k-point, among the states within 0.1 eV of the edge.", "Spin–orbit coupling on its heavy atoms can change the masses markedly.", "The moments are held in their order, which a real crystal may have lost at 300 K. Another order, even of nearly the same energy, can halve or double a heavy mass.", "Values are capped at 50 mₑ. A heavier mass is only rough, and the interpolation's noise can make it far too light.", "These masses can depend strongly on the U, and with the same U two codes differed by a quarter in one of our tests. Real carriers in such a crystal may hop as small polarons, which are left out.", "The remaining notes are on the crystal's structure and ground state.", "In our tests on oxides, the gap in r²SCAN with a U missed measured ones by 0.5 eV on average, and was about as often too wide as too narrow.", "r²SCAN+U can choose the wrong magnetic order, or give one to a crystal that really has none."], "caution": "Some of these results are doubtful; see the notes after them.", "values": {"electron_mass_mₑ": 4.6, "electron_masses_by_direction_mₑ": {"at 18° from [101]": 2.8, "at 9° from [11−1]": 4.8, "at 17° from [011]": 12}, "electron_density_of_states_mass_mₑ": 5.8, "effective_density_of_conduction_states_at_300_K_per_cm3": 3.5e+20, "distance_to_the_next_conduction_band_of_its_spin_eV": 0.04, "hole_mass_mₑ": 18, "hole_masses_by_direction_mₑ": {"at 6° from c": 10, "at 13° from b": 16, "normal to the bc plane": "over 50"}, "hole_density_of_states_mass_mₑ": 10, "effective_density_of_valence_states_at_300_K_per_cm3": 8e+20, "distance_to_the_next_valence_band_of_its_spin_eV": 0.03}, "structure": {"cell": {"a": 5.26, "b": 6.953, "c": 6.965, "alpha": 109.37, "beta": 108.09, "gamma": 96.9}, "sites": [["Bi", "2i", 0.0951, 0.2581, 0.0282], ["Fe", "2i", 0.3283, 0.8682, 0.733], ["V", "2i", 0.3423, 0.3152, 0.612], ["O", "2i", 0.0812, 0.2775, 0.3674], ["O", "2i", 0.2296, 0.1567, 0.7318], ["O", "2i", 0.2705, 0.0067, 0.0584], ["O", "2i", 0.3765, 0.7442, 0.4307], ["O", "2i", 0.4333, 0.578, 0.787]], "relaxed_in": "r²SCAN+U (U = 2.5 eV on Fe and 1 eV on V)", "starting_structure": "a calculated one from the Open Quantum Materials Database"}, "ground_state": {"method": "r²SCAN+U", "program": "dft", "energy_above_hull_meV_per_atom": 0, "magnetic_order": "antiferromagnetic"}, "notes_on_the_results": {"notes": ["Holes: 10.3 mₑ at 6° from c, 15.6 at 13° from b and 790 normal to the bc plane, with a harmonic mean of 18.5. Their density-of-states mass, with all bands and valleys, is 10.0 mₑ. At the edge's own wavevector, the next band of its spin lies 0.16 eV lower. Among the states within 0.1 eV of the edge, that vertical distance falls to about 0.03 eV.", "The magnetic cell is twice as large as the crystal's primitive cell. That folds the bands, so the next band can be the same one, brought from another wavevector."], "on_the_method": {"known_error": "We have no test on magnets or on bands as narrow as its electrons' and holes', whose masses depend strongly on the functional and the U, and whose real carriers often hop as small polarons."}}, "run_times": {"this_property": ["r²SCAN+U single point with band energies, 6 runs (32 atoms, 120 k-points, spin-polarised): from 36 s (bands at 1 k-point) to 2.7 min (bands at 320 k-points) on 16 vCPUs (AMD EPYC), summing to 11 min.", "BoltzTraP2, band interpolation and Boltzmann transport (32 atoms, 18 bands, 558 irreducible k-points): 9 s on 4 vCPUs (AMD EPYC).", "Together these used 2.8 vCPU-hours."]}}